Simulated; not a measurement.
{"formula": "AgMgPdF6", "space_group": "C2/c", "property": "refractive index and optical absorption", "method": {"name": "r²SCAN by independent particles, moved to HSE06's gap, without excitons, local fields, phonons or spin–orbit coupling", "program": "dft", "known_error": "We have no test on magnets, and in our tests on 54 other crystals with direct gaps over 1.2 eV, it missed the refractive index measured below the gap by 3% on average."}, "notes": ["The onsets share the error of HSE06's gap. In our one test on a magnet of a 4d or 5d metal HSE06's gap was about 2 eV wider than the measured one, and in 44 magnetic insulators of 3d metals it missed by 0.7 eV on average.", "The remaining notes are on the crystal's structure and ground state.", "r²SCAN can choose the wrong magnetic order, or give one to a crystal that really has none."], "caution": "Some of these results are doubtful; see the notes after them.", "values": {"refractive_index_at_long_wavelengths": 2.0, "electronic_permittivity": 4.02, "refractive_index_at_589_nm": 1.44, "refractive_index_at_589_nm_by_polarisation": {"along b": 1.07, "at 30° from c": 1.2, "at 30° from a": 2.05}, "birefringence_at_long_wavelengths": 0.281, "birefringence_at_589_nm": 0.985, "abbe_number": null, "onset_of_direct_absorption_at_1_per_μm_eV": 1.69, "onset_above_band_gap_eV": 0.11, "onset_of_direct_absorption_at_10_per_μm_eV": 1.82, "direct_absorption_at_589_nm_per_μm": 18, "efficiency_of_an_ideal_solar_cell_0.5_μm_thick_by_direct_absorption_percent": 26.8}, "structure": {"cell": {"a": 5.424, "b": 9.112, "c": 10.096, "beta": 90.45}, "sites": [["Ag", "4a", 0, 0, 0], ["Mg", "4e", 0, 0.3252, 0.25], ["Pd", "4e", 0, 0.6611, 0.25], ["F", "8f", 0.1401, 0.4962, 0.1466], ["F", "8f", 0.1574, 0.1801, 0.1366], ["F", "8f", 0.1765, 0.1842, 0.6479]], "relaxed_in": "r²SCAN", "starting_structure": "a calculated one from the Alexandria database"}, "ground_state": {"method": "r²SCAN", "program": "dft", "energy_above_hull_meV_per_atom": 66, "magnetic_order": "ferromagnetic", "kind_of_order_is_decided_in_this_method": null}, "notes_on_the_results": {"notes": ["Every transition is moved up by 1.29 eV, which makes the least direct gap 1.65 eV, as in HSE06. The band gap in HSE06 is 1.58 eV, and without phonons nothing is absorbed between the two.", "The transition across r²SCAN's least direct gap, at Γ, is weak: its Kane energy 2|p|²/m is 0.01 eV, as a mean over polarisations. No transition at that point up to 3.0 eV higher has a mean Kane energy of 1 eV.", "Some polarisation reaches 1 per μm at 1.65 eV, and at 1.78 eV all of them do, a spread of 0.13 eV. The first polarisation lies at 32° from a and the last along b, 90° apart.", "Light of 589 nm lies above the direct gap, so the index there is the real part of a complex one, which we haven't tested and which can change fast with the wavelength. The mean index doesn't rise from 656 nm to 486, where it is 2.78 and 1.97, so it has no Abbe number.", "The mean indices, the absorption, its onsets and the efficiency are from n and k averaged over the three principal polarisations, whose permittivities are the eigenvalues of the complex tensor. The electronic permittivity is the mean of those eigenvalues in the static limit, and so needn't be the mean index squared. At 589 nm the three polarisations have indices of 1.07, 1.22 and 2.04, and coefficients 4πk/λ of 29, 22 and 3.9 per μm. The onsets that are given for single polarisations are for linear ones, which needn't be these. Where the polarisations differ much, a real film or powder can be far from their mean, depending on its grains' size and orientation. Strong transitions at lower photon energies push at least one polarisation's ε₁ near or below zero there. Local fields and those transitions' lifetimes would move and weaken that resonance, so the values at this wavelength are only rough.", "Sunlight (AM1.5G) offers 26.3 mA/cm² above the band gap of 1.58 eV, of which a film 500 nm thick on a mirror, with no reflection at its front, absorbs 22.9 by direct transitions. With only the radiative loss of a perfect absorber with that gap, a film's efficiency would be 26.8%. That is as uncertain as the absorption near the edge.", "The shift exceeds the gap that it corrects, so the strength of the absorption near the edge is uncertain. Where that absorption is strong, the index is uncertain too, even at long wavelengths. In a magnet one shift for all transitions is crude, and those within an ion's own shell, which colour many such crystals, are missing.", "The remaining notes are on the crystal's structure and ground state.", "The crystal's relaxation began in space group P-31c with 18 atoms in the primitive cell, and didn't keep that symmetry.", "Without a U, the gap in r²SCAN of a compound with moments on an open d shell can be several times too narrow.", "An antiferromagnet with a longer period may be lower."]}, "run_times": {"this_property": ["HSE06 single point with band energies (18 atoms, 30 k-points, bands at 6 k-points, spin-polarised): 51 s on 16 vCPUs (Intel Xeon).", "PBEsol+U single point (18 atoms, 12 k-points, spin-polarised): 25 s on 4 vCPUs (Intel Xeon).", "PBEsol+U single point (18 atoms, 12 k-points, spin-polarised): 4 s on 16 vCPUs (Intel Xeon).", "PBEsol+U search for the lowest filling of the orbitals (18 atoms, 12 k-points, spin-polarised, light settings): 4.2 min on 4 vCPUs (Intel Xeon).", "HSE06 single point with band energies (18 atoms, 30 k-points, bands at 6 k-points, spin-polarised): 3.4 min on 16 vCPUs (Intel Xeon).", "r²SCAN single point with independent-particle optics, 2 runs (18 atoms, 180 k-points, spin-polarised): 3.2 min (1 k-point for the optics, 32 empty bands) and 53 min (64 empty bands, k·p interpolation between the k-points) on 4 vCPUs (Intel Xeon).", "Together these used 5.2 vCPU-hours."]}}